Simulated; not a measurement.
{"material": "amorphous Si₅₀Ba₂₅P₂₅ oxide", "nominal_atomic_percent": {"Ba": 8.7, "O": 65.22, "P": 8.7, "Si": 17.39}, "how_its_cells_were_made": "The learned potential PET-MAD-S 1.6 cooled 6 melts of about 100 atoms (starting temperature 4000 to 4400 K) at 88 to 96 K/ps, with its pressure corrected to DFT's, to 45% of their starting temperature, and then to 300 K in a few ps. VASP, in r²SCAN+rVV10 without spin, then relaxed each glass's atoms and volume at 0 K. Springs kept the hot anions from pairing. So fast a quench leaves more disorder than a real glass has, and the composition may really crystallise or unmix.", "cell": "Number 2 of 6. One cell's values scatter about the glass's.", "atoms_in_the_cell": {"Ba": 8, "O": 67, "P": 10, "Si": 17}, "structure": {"method": "A learned potential's quench, last relaxed in r²SCAN+rVV10 by our DFT code.", "cubic_cell_side_angstrom": 11.58, "positions_angstrom": {"Ba": [[7.51, 1.9, 7.76], [5.64, 8.05, 11.57], [11.36, 5.64, 10.75], [6.22, 3.98, 1.48], [2.23, 2.6, 2.07], [10.12, 7.79, 5.02], [2.81, 10.54, 10.19], [6.29, 6.07, 6.1]], "O": [[9.07, 8.55, 2.8], [6.25, 2.83, 5.49], [3.96, 9.87, 4.56], [10.01, 0.47, 8.78], [5.62, 5.35, 10.49], [4.6, 2.71, 3.49], [5.67, 8.75, 7.03], [4.09, 3.03, 0.28], [10.93, 11.38, 1.82], [0.43, 11.38, 7.02], [7.27, 10.76, 7.34], [3.35, 8.18, 6.87], [1.4, 6.74, 5.34], [1.9, 9.91, 2.95], [8.01, 6.34, 2.02], [6.67, 4.59, 8.27], [3.89, 10.52, 7.67], [8.63, 5.5, 5.67], [2.11, 0.07, 4.92], [9.74, 2.52, 10.08], [9.66, 0.59, 6.3], [3.81, 6.9, 4.32], [9.48, 1.92, 1.32], [1.56, 9.16, 5.51], [6.21, 10.5, 11.17], [0.77, 9.7, 0.57], [3.97, 6.23, 1.86], [6.54, 10.03, 5.05], [0.21, 8.1, 7.19], [8.23, 11.35, 2.03], [5.53, 7.97, 2.78], [5.69, 5.52, 3.53], [4.99, 3.16, 9.33], [2.75, 1.91, 9.72], [0.08, 2.91, 0.28], [0.23, 1.78, 5.32], [7.27, 1.05, 10.12], [7.93, 8.44, 6.3], [10.18, 6.74, 1.44], [11.23, 2.98, 2.75], [1.8, 0.49, 0.72], [4.36, 8.53, 9.16], [1.98, 3.99, 8.31], [2.14, 5.2, 3.34], [0.59, 9.58, 9.18], [10.29, 5.44, 3.71], [5.67, 10.9, 2.75], [5.11, 0.67, 4.92], [9.71, 0.87, 3.82], [6.31, 1.11, 0.85], [8.31, 8.23, 0.34], [1.62, 7.53, 2.03], [1.75, 5.19, 0.7], [2.19, 1.69, 7.1], [1.92, 6.51, 7.79], [6.82, 1.6, 3.34], [3.12, 4.93, 5.99], [10.1, 9.72, 7.69], [11.19, 0.38, 10.86], [9.56, 3.08, 5.34], [4.81, 0.84, 10.49], [10.43, 7.68, 9.24], [8.39, 4.19, 3.18], [0.33, 1.99, 8.98], [4.29, 5.33, 8.3], [9.81, 4.34, 1.07], [3.32, 9.09, 0.7]], "P": [[4.85, 6.71, 3.11], [11.15, 8.74, 8.49], [8.88, 7.69, 1.6], [6.97, 9.57, 6.51], [6.26, 0.39, 10.98], [5.64, 2.06, 4.36], [10.64, 3.01, 1.37], [10.69, 1.42, 9.82], [4.27, 9.09, 7.76], [5.47, 4.67, 9.17]], "Si": [[2.36, 10.08, 4.48], [5.28, 10.72, 4.31], [9.18, 4.49, 4.59], [0.43, 11.31, 0.62], [10.45, 11.28, 7.42], [2.8, 5.21, 7.6], [1.83, 2.4, 8.51], [2.59, 5.86, 4.74], [9.37, 5.38, 2.31], [1.73, 7.81, 6.59], [2.28, 6.06, 1.88], [1.98, 9.07, 1.54], [10.22, 1.62, 5.12], [6.76, 0.38, 2.23], [1.29, 0.81, 6.08], [9.61, 0.57, 2.25], [4.13, 2.33, 10.48]]}}, "density": {"method": "The volume that VASP's r²SCAN+rVV10 gave after the learned potential's quench.", "known_error": "It was 4% from the measured density (root mean square) in 45 oxide glasses and dense films.", "g_per_cm3": 3.16}, "thermal_conductivity": {"method": "Calculated by the harmonic theory of Allen and Feldman, in r²SCAN+rVV10 without spin, by our plane-wave PAW DFT code. That relaxed the cell's atoms again at its volume, to 0.003 eV/Å, and found its force constants by perturbation theory, at 500 eV and Γ. They were interpolated to 4×4×4 wavevectors, with the long-ranged forces of the Born charges. A mode's diffusivity sums its couplings to the others by the heat flux, and we gave that sum's delta function a Gaussian's standard deviation of 1.4 meV, which is four spacings of the lower half of the modes. The modes have Bose–Einstein statistics, and the structure is frozen at every temperature. Anharmonicity, the long free paths of sound waves, any electrons' heat and a film's interfaces are left out.", "known_error": "It usually reads low, and it failed its check on films. For about 55 bulk oxide glasses at room temperature, it gave a median 0.8 of the measured value, and 0.65 to 1.1 for eight in ten. About a quarter of those were measured as diffusivities, which we multiplied by our own heat capacities. For 19 oxide and nitride films the median was 0.8 too, but that range was 0.5 to 1.6, and it predicted the changes between one laboratory's films no better than assuming none. In–Zn and In–Ga–Zn oxides read 0.45 to 0.75, and no oxide of Hf or Zr could be checked. Other temperatures are nearly unchecked, and the cold values can be much lower still, as Si₃N₄'s was at 100 K.", "at_300_k_w_per_m_k": 0.477, "along_x_y_and_z_at_300_k_w_per_m_k": [0.37, 0.483, 0.578], "by_temperature_w_per_m_k": {"100 K": 0.283, "150 K": 0.355, "200 K": 0.407, "250 K": 0.446, "300 K": 0.477, "400 K": 0.522, "500 K": 0.551, "600 K": 0.571}}, "dielectric_response": {"method": "Perturbation theory in r²SCAN+rVV10 by our DFT code, on a shifted 2×2×2 mesh, with the ions' part from the harmonic modes at Γ. One soft mode can dominate that part in a cell.", "known_error": "These weren't themselves checked against measurements. In 356 oxide cells both constants were a median 2% above those of a method in VASP, whose static constant erred by about 25% against measured oxides. That one was 1.6 to 1.8 times too high for five of nine films with much La or Zr, and only 0.4 to 0.6 of the four highest measured constants, those of Nb₂O₅, SrTa₂O₆, LaLuO₃ and a bismuth borate.", "electronic_dielectric_constant": 2.42, "static_dielectric_constant": 6.51, "mean_born_charges_e": {"Ba": 2.64, "O": -1.63, "P": 3.34, "Si": 3.2}}, "run_times": ["r²SCAN+rVV10 relaxation, perturbation theory with a field and Allen–Feldman sums in our DFT code (102 atoms): 552 s on 16 vCPUs (AMD EPYC)."]}